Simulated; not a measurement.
{"material": "amorphous C₆₀Si₃₁H₉ at 2.423 g/cm³", "nominal_atomic_percent": {"C": 60.0, "H": 9.0, "Si": 31.0}, "how_its_cells_were_made": "Learned potentials (NEPs) cooled 6 melts of about 110 atoms (starting temperature 3800 to 4000 K) at 8.2 to 35 K/ps, at the stated density. Of several coolings of each, the amorphous one of lowest energy was annealed by the learned potential PET-MAD. The amorphous ones were 4 from NEP89 and 2 from the NEP fitted to PBEsol. VASP, in r²SCAN+rVV10 without spin, then relaxed each glass's atoms at 0 K. Springs hindered gas molecules from forming while it was hot. The density is an input. So fast a quench leaves far more dangling bonds than a real film has, and the composition may really crystallise or unmix.", "cell": "Number 1 of 6. One cell's values scatter about the glass's.", "atoms_in_the_cell": {"C": 64, "H": 10, "Si": 33}, "structure": {"method": "A learned potential's quench, last relaxed in r²SCAN+rVV10 by our DFT code.", "cubic_cell_side_angstrom": 10.534, "positions_angstrom": {"C": [[4.48, 4.93, 2.56], [7.18, 0.73, 3.88], [6.0, 1.03, 3.14], [10.43, 3.17, 5.04], [4.52, 6.27, 2.06], [8.02, 4.78, 9.84], [1.95, 0.99, 7.82], [3.58, 4.87, 9.91], [4.49, 10.1, 6.3], [3.44, 9.58, 1.09], [8.11, 7.4, 9.57], [7.53, 6.13, 1.18], [0.34, 3.57, 1.84], [4.16, 10.19, 9.36], [7.19, 0.54, 9.99], [10.2, 8.18, 7.44], [5.39, 0.09, 5.23], [3.43, 2.37, 1.24], [3.99, 3.12, 6.48], [3.2, 6.8, 2.12], [9.76, 3.88, 4.07], [1.22, 2.36, 7.81], [10.35, 0.64, 2.99], [2.06, 7.26, 9.69], [10.22, 6.91, 4.7], [2.34, 5.89, 2.77], [3.85, 7.44, 7.22], [5.01, 9.44, 1.09], [7.63, 4.7, 1.61], [0.67, 4.28, 9.93], [4.96, 8.81, 9.25], [9.66, 8.43, 4.58], [8.93, 5.72, 7.02], [1.34, 2.78, 4.89], [4.63, 2.36, 7.67], [4.48, 4.55, 6.44], [8.33, 4.32, 4.21], [0.34, 1.26, 10.43], [10.44, 4.4, 2.85], [7.75, 3.91, 0.42], [1.06, 4.15, 0.71], [5.72, 4.8, 6.92], [1.96, 9.91, 4.09], [7.22, 8.59, 6.7], [5.95, 1.99, 1.97], [4.82, 2.03, 0.86], [5.72, 8.5, 0.1], [6.81, 0.12, 5.21], [7.69, 10.14, 6.45], [1.71, 5.31, 7.06], [4.75, 5.82, 9.79], [3.07, 4.68, 2.92], [2.56, 1.69, 2.16], [4.82, 0.62, 3.93], [7.53, 4.13, 2.95], [0.16, 0.47, 6.16], [2.53, 8.21, 7.02], [6.15, 2.5, 7.66], [8.99, 2.49, 8.11], [3.08, 10.21, 10.36], [1.49, 0.22, 6.71], [7.98, 6.19, 10.29], [0.55, 7.95, 1.96], [6.6, 3.77, 7.38]], "H": [[3.06, 6.43, 4.86], [7.87, 6.9, 1.89], [5.43, 9.31, 2.09], [4.29, 2.89, 8.59], [7.86, 3.7, 4.98], [8.19, 9.15, 1.25], [10.24, 8.0, 1.26], [5.48, 5.51, 9.03], [6.08, 5.83, 6.96], [5.15, 2.84, 0.19]], "Si": [[3.87, 0.67, 7.78], [5.39, 0.45, 0.03], [0.27, 9.27, 3.3], [4.52, 2.46, 4.7], [10.15, 2.19, 6.72], [7.51, 1.24, 8.16], [2.07, 3.43, 6.6], [0.9, 0.92, 4.51], [3.86, 7.31, 9.06], [1.29, 8.44, 8.41], [7.52, 9.06, 10.45], [5.67, 6.65, 0.69], [3.19, 0.05, 2.85], [2.59, 3.03, 3.59], [5.78, 3.61, 3.04], [3.29, 6.0, 6.25], [0.03, 2.63, 9.25], [7.62, 8.06, 4.8], [8.61, 1.26, 2.86], [8.27, 4.25, 8.04], [2.95, 4.13, 0.88], [8.58, 5.95, 5.16], [2.66, 9.56, 5.82], [1.43, 0.12, 9.56], [7.61, 1.98, 0.88], [2.22, 7.9, 1.01], [1.95, 5.37, 9.07], [0.52, 6.28, 3.05], [8.5, 7.44, 7.79], [0.17, 6.47, 6.56], [9.61, 9.49, 6.17], [5.35, 8.65, 7.27], [0.66, 1.67, 1.62]]}}, "density": {"method": "It's an input.", "g_per_cm3": 2.42}, "pressure": {"method": "The static pressure at that density, in r²SCAN+rVV10 by our DFT code.", "known_error": "It was within 1.5 GPa of VASP's in 19 films. It depends on the quench, and isn't a prediction of a deposited film's stress.", "gpa": -5.9}, "thermal_conductivity": {"method": "Calculated by the harmonic theory of Allen and Feldman, in r²SCAN+rVV10 without spin, by our plane-wave PAW DFT code. That relaxed the cell's atoms again at its volume, to 0.003 eV/Å, and found its force constants by perturbation theory, at 500 eV and the k-point (¼, ¼, ¼). They were interpolated to 4×4×4 wavevectors. The long-ranged forces of the Born charges are left out in this cell, where the filled and empty levels at that k-point, which may be a defect's, lie within 0.5 eV, and the levels there are smeared by 0.05 eV. A mode's diffusivity sums its couplings to the others by the heat flux, and we gave that sum's delta function a Gaussian's standard deviation of 1.9 meV, which is four spacings of the lower half of the modes. The modes have Bose–Einstein statistics, and the structure is frozen at every temperature. Anharmonicity, the long free paths of sound waves, any electrons' heat and a film's interfaces are left out.", "known_error": "It failed its check, and can read far too low. For 17 films of silicon nitride, silicon and carbon at room temperature, it gave a median 0.7 of the measured value, and 0.4 to 1.0 for eight in ten. It told them apart no better than one constant does. Hydrogenated silicon came out at a third of the measured value, and a bulk diamond-like carbon at under a tenth. Three carbon films read 0.8 to 1.5 at room temperature, and 0.4 to 0.9 at 100 K.", "cautions": ["Some of these results are doubtful; see the notes after them."], "at_300_k_w_per_m_k": 0.999, "along_x_y_and_z_at_300_k_w_per_m_k": [0.943, 1.06, 0.998], "by_temperature_w_per_m_k": {"100 K": 0.428, "150 K": 0.657, "200 K": 0.816, "250 K": 0.925, "300 K": 0.999, "400 K": 1.09, "500 K": 1.14, "600 K": 1.17}, "notes_on_the_results": {"cautions": ["In this cell, halving or doubling the Gaussian changes the value at 100 K by 21%."]}}, "run_times": ["r²SCAN+rVV10 relaxation, perturbation theory and Allen–Feldman sums in our DFT code (107 atoms): 443 s on 16 vCPUs (AMD EPYC)."]}